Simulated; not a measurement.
{"formula": "Sr2Pt4AgSi3", "space_group": "P-4m2", "property": "optical response and colour of a metal", "method": {"name": "r²SCAN", "program": "dft", "known_error": "In our tests on 21 metals, its reflectance near 633 nm missed the measured one by 4 percentage points in the median, but by 19 to 28 in copper, TiN and AuAl₂, and in an earlier test by 38 in VN."}, "notes": ["The spectrum is that of independent particles, without local fields or spin–orbit coupling. The free electrons' damping isn't calculated, but taken as 0.1 eV. The transitions between bands are smeared by 0.1 eV, and their lifetimes, which would smooth peaks and dips, are left out.", "A reflectance is a flat surface's at normal incidence, and the colour is that of its mirror reflection in daylight. They and ε are means over polarisations. The film is free-standing and has that mean ε, and the sunlight is AM1.5G. The sphere is far smaller than the wavelength, and a value for a range is a mean over photon energy.", "The lowest plasmon is taken as the first energy at which ε₁ rises through zero with an ε₂ under 2, or under 5 if that zero is sharp. The strongest peak of energy loss can lie far higher. Over 8 eV ε₁ often grazes zero, so the plasmon can be many eV wide, and another zero could have counted. Its energy hasn't been tested against measurement."], "values": {"unscreened_plasma_energy_of_free_electrons_eV": 4.47, "least_unscreened_plasma_energy_over_polarisations_eV": 3.28, "polarisation_of_plasmon_and_onset": "across c", "lowest_plasmon_eV": 14.2, "interband_onset_eV": null, "reflectance_percent": {"450 nm": 47, "550 nm": 52, "633 nm": 59, "650 nm": 60}, "permittivity_at_633_nm": {"ε1": -7.5, "ε2": 12}, "interband_ε2": {"0.5 eV": 81, "0.75 eV": 44, "1 eV": 32, "1.25 eV": 19, "1.5 eV": 18, "2 eV": 11, "3 eV": 8.5, "5 eV": 5.1}, "plasmonic_quality_−ε1/ε2_at_633_nm": 0.62, "colour_CIELAB": {"L*": 78, "a*": 2, "b*": 6, "C*": 6}, "sunlight_absorbed_by_an_opaque_piece_percent": 38, "daylight_through_a_10_nm_film_percent": 38, "width_of_hyperbolic_range_eV": 0.0, "absorption_of_a_small_sphere_in_water_um2_per_um3": {"400 to 700 nm": 25, "700 to 1350 nm": 6.6}, "mean_interband_ε2_from_800_to_2500_nm": 34}, "structure": {"cell": {"a": 4.378, "c": 9.973}, "sites": [["Sr", "2g", 0, 0.5, 0.2531], ["Pt", "1a", 0, 0, 0], ["Pt", "1b", 0.5, 0.5, 0], ["Pt", "2g", 0, 0.5, 0.6473], ["Ag", "1c", 0.5, 0.5, 0.5], ["Si", "1d", 0, 0, 0.5], ["Si", "2g", 0, 0.5, 0.8833]], "relaxed_in": "r²SCAN", "starting_structure": "a calculated one from the Alexandria database"}, "ground_state": {"method": "r²SCAN", "program": "dft", "energy_above_hull_meV_per_atom": 87, "magnetic_order": "none"}, "notes_on_the_results": {"notes": ["The free electrons' plasma energy is 4.47 eV (5.0 across c and 3.3 along c). The plasmon is given for light polarised across c, where the crystal conducts best. That polarisation's ε₁ first rises through zero at 2.41 eV, but with an ε₂ of 11 that is too damped to count as a plasmon. The lowest zero that is sharp, or has little loss, is the plasmon at 14.20 eV.", "For light polarised across c, the ε₂ of the transitions between bands is already over 1 at 0.3 eV, the lowest energy that is looked at, so no onset is given. A clear window, in which it stays under 1 just above the plasmon, is looked for only where the plasmon lies under 5 eV.", "At 633 nm, by axis, ε is −3.2 + 11i across c and −16 + 14i along c. Depending on the polarisation, it reflects 51% across c and 74% along c, a contrast of 24 points by the unrounded values.", "The absorption of a small sphere of it in water has no strong, clear peak between 0.5 and 5 eV, but rises to 62 μm² per μm³ by 5 eV. The sphere's plasmon needs ε₁ near −3.5 and a small ε₂.", "From 6.84 eV to 7.68 eV, ε₁ is negative for one polarisation and positive for another, and that is the widest of several such stretches. But to count as hyperbolic it has to be larger in size than ε₂ in both, and no such range is 0.05 eV wide. Within that stretch it comes nearest at 6.98 eV, where ε is 0.63 + 5.0i across c and −0.69 + 5.4i along c."]}, "run_times": {"this_property": ["r²SCAN single point with independent-particle optics (10 atoms, 294 k-points, 147-point k-mesh for the optics, 152 bands, k·p interpolation between the k-points): 1.8 min on 4 vCPUs (AMD EPYC)."]}}